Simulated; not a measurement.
{"formula": "Ta2CrB2", "space_group": "P4/mbm", "property": "phonon-limited electrical resistivity", "method": {"name": "Harmonic phonons and their coupling to the electrons by linear response in r²SCAN, without spin–orbit coupling, and then the Boltzmann equation, whose result our own script scales to the converged plasma energy", "program": "dft", "known_error": "In our tests it gave 0.35 to 1.6 times the measured resistivities of 37 compounds, and typically 0.85 times."}, "notes": ["The mesh of phonons stands for a supercell 12 Å wide. The electrons' smearing of 0.4 eV, with which the phonons were calculated, can hide a weak charge-density wave. For the sums over the Fermi surface, the phonons and their coupling were interpolated onto a much denser mesh.", "The resistivity that is given without an axis is the inverse of the conductivity's mean over directions, the mean free path is a mean too, and the plasma energy a root mean square.", "Spin–orbit coupling is left out, which may matter with Ta.", "In our tests on 20 superconductors, λ in r²SCAN was typically 1.5 times the value inferred from experiment."], "caution": "Some of these results are doubtful; see the notes after them.", "structure": {"cell": {"a": 5.916, "c": 3.223}, "sites": [["Ta", "4g", 0.1808, 0.6808, 0], ["Cr", "2b", 0, 0, 0.5], ["B", "4h", 0.3889, 0.8889, 0.5]], "relaxed_in": "r²SCAN", "starting_structure": "a calculated one from the Materials Project"}, "values": {"resistivity_300K_microohm_cm": 35, "resistivity_by_axis_300K_microohm_cm": {"a": 38, "c": 30}, "resistivity_rise_300K_percent_per_K": 0.43, "resistivity_77K_microohm_cm": 3.2, "resistivity_of_8nm_wire_along_best_of_three_axes_300K_microohm_cm": 45, "current_weighted_mean_free_path_300K_nm": 10, "drude_lifetime_300K_fs": 24, "electronic_thermal_conductivity_by_wiedemann_franz_300K_W_per_m_K": 21, "plasma_energy_eV": 2.4, "plasma_energy_by_axis_eV": {"a": 2.3, "c": 2.7}, "root_mean_square_fermi_speed_1e6_m_per_s": 0.29, "states_of_both_spins_at_fermi_level_per_eV_per_atom": 0.3, "electron_phonon_coupling_lambda": 0.2, "transport_electron_phonon_coupling": 0.22, "phonon_energy_below_which_half_of_the_transport_coupling_lies_meV": 32, "phonon_energy_below_which_half_of_the_resistivity_at_77K_lies_meV": 19}, "ground_state": {"method": "r²SCAN", "program": "dft", "energy_above_hull_meV_per_atom": 0, "magnetic_order": "none"}, "notes_on_the_results": {"notes": ["The ground state is a semimetal, whose bands overlap by under 0.5 eV, so the values depend strongly on where the functional puts the bands' edges. Two such crystals that we compared with measurements got only about a third of their measured resistivities.", "The density of states is averaged over much less than 0.1 eV, and a mean over that range differs from it.", "In μΩ cm, the resistivity is 1207 times the transport coupling, λ_tr, over the square of the plasma energy in eV, times 0.84 for how fully 300 K excites the phonons, and times 0.92 for the rest: the current favours the states that scatter least, and the bands change within kT of the Fermi level. The rise with temperature and the value at 77 K are by Ziman's formula, which at 77 K lay 10 to 80% above the full Boltzmann equation in our tests.", "The wire is a square one along c, the best of three directions at right angles, whose walls scatter every electron diffusely. Wires in other directions may differ: in our two tests on cubic metals, they gave up to 7% more in NiAl, and about twice as much in ReO₃.", "The mean free path isn't scaled to the converged plasma energy, and its convergence with the mesh for the Fermi surface wasn't checked. With an eighth of the points on the mesh for the Fermi surface, the resistivity comes out within 1%, and the wire's differs by under 1%. The full mesh's density of states is within 3% of the converged one. The phonons' own mesh wasn't refined. At q = (0, 0, 0.5), q = (0.5, 0, 0) and q = (0.5, 0.5, 0.5) in the reciprocal axes of the cell that is given, where a distortion would double the primitive cell, the phonons are merely interpolated, so an instability there could be missed."]}, "run_times": {"this_property": ["r²SCAN single point, 2 runs (10 atoms): 5 s (80 k-points) and 8 s (784 k-points) on 4 vCPUs.", "r²SCAN relaxation (10 atoms, 350 k-points, 3 steps): 17 s on 4 vCPUs (Intel Xeon Platinum 8175M).", "r²SCAN DFPT electron–phonon coupling with its ground state, Boltzmann resistivity and Eliashberg equations (10 atoms, 324 k-points, 12-point q-mesh, 6,144-point fine k- and q-mesh): 91 min on 60 vCPUs (Intel Xeon).", "Together these used 91 vCPU-hours."]}}